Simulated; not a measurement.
{"formula": "KNa3Pa4O12", "space_group": "Im-3", "property": "orbital make-up of the electronic states", "method": {"name": "r²SCAN, with Löwdin's projections of the states", "program": "our DFT code", "known_error": "In our tests on 61 crystals, our DFT code and VASP agreed within 0.05 eV on a centre and 1 point on a share nine times in ten, but another choice of orbitals often changes a share by 10 to 60% of itself, and typically moves a centre by 0.1 eV, or by 0.3 for an early metal's d and 0.7 for a metal's p."}, "notes": ["Our DFT code projects the states on free atoms' orbitals, made orthogonal by Löwdin's method, and our own script averages over energy, so counts and shares are approximate.", "A shell's centre is the mean energy of the middle 80% of its filled states, over all its element's atoms, and its marks are the means around their 10% and 90% points. Its count includes its share of the bonds, so a formally empty shell has one too.", "What a shell has below the lowest energy that is counted, as in the 2s bands of N, O and F, is left out, so its count can be short.", "Energies are from the valence-band top, and states are counted down to −12 eV, or −17 for K 3p. A shell may have gaps between its marks, so its centre is a mean and needn't be a level. Weight in a distant band can pull a mark far out, and the centre too.", "In reality the 5f states of Pa are much changed by spin–orbit coupling and by correlation, which are left out, so their figures are only a rough guide.", "The shares of the highest filled and the lowest empty state are means over any states that are degenerate with them. Those within 0.3 eV can differ, since a flatter band nearby can outweigh that state.", "The rest of the states lies in shells that aren't named, such as most elements' outer s, or in no orbital, as between the atoms. Most metals' empty p shells aren't projected on, so their neighbours' counts and shares take in part of that weight.", "The d shell of Pa is wide enough to take in part of the neighbours' states, so its weight in the filled states can be too high.", "The remaining notes are on the crystal's structure and ground state.", "Few compounds of Pa have been made, so a missing competing phase is likelier than usual.", "Where empty 5f levels set the gap, that in r²SCAN can be far narrower than a hybrid functional's, and we haven't tested it against measurement.", "With spin–orbit coupling a gap in r²SCAN is usually too narrow, so it needn't be nearer the real one than the gap without."], "values": {"filled_shells": {"K 3p": {"electrons_per_atom": 5.9, "centre_eV": -11.83, "lower_mark_eV": -11.9, "upper_mark_eV": -11.8}, "Pa 6d": {"electrons_per_atom": 1.6, "centre_eV": -2.79, "lower_mark_eV": -3.7, "upper_mark_eV": -1.5}, "Pa 5f": {"electrons_per_atom": 1.5, "centre_eV": -1.56, "lower_mark_eV": -2.7, "upper_mark_eV": -0.5}, "O 2p": {"electrons_per_atom": 4.7, "centre_eV": -1.78, "lower_mark_eV": -3.3, "upper_mark_eV": -0.5}}, "shares_within_0.3_eV_of_the_valence_band_top_percent": {"O 2p": 78, "Pa 5f": 10, "Pa 6d": 2, "the rest": 10}, "shares_within_0.3_eV_of_the_conduction_band_bottom_percent": {"Pa 5f": 99}, "shares_of_the_highest_filled_state_percent": {"O 2p": 81, "Pa 5f": 7, "the rest": 12}, "shares_of_the_lowest_empty_state_percent": {"Pa 5f": 99, "the rest": 1}}, "structure": {"cell": {"a": 8.427}, "sites": [["K", "2a", 0, 0, 0], ["Na", "6b", 0, 0.5, 0.5], ["Pa", "8c", 0.25, 0.25, 0.25], ["O", "24g", 0, 0.1984, 0.2934]], "relaxed_in": "r²SCAN", "starting_structure": "a calculated one from the Alexandria database"}, "ground_state": {"method": "r²SCAN", "program": "our DFT code", "energy_above_hull_meV_per_atom": 7, "magnetic_order": "none"}, "notes_on_the_results": {"notes": ["The highest energy at which K 3p holds most of the states is −11.81 eV, and the next band begins 7.75 eV above that."]}, "run_times": {"this_property": ["Our DFT code, r²SCAN single point with density of states (20 atoms, 5×5×5 k-mesh, 10×10×10 k-mesh for the density of states): 30 s on 16 vCPUs (Intel Xeon)."]}}